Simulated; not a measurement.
{"material": "amorphous Sb₅₇Te₂₈Se₁₅", "family": "selector and phase-change alloys", "design": {"base": "Sb", "second": "Te", "second_percent": 28, "third": "Se", "third_percent": 15, "fourth": null, "fourth_percent": 0}, "nominal_atomic_percent": {"Sb": 57.0, "Se": 15.0, "Te": 28.0}, "method": "One cell of this glass, which learned potentials quenched from the melt and DFT then relaxed. One cell's values scatter about the glass's. The melts were cooled under a load, which was chosen to bring six trial glasses near their measured densities. So fast a quench leaves more disorder than a real glass has, and the composition may really crystallise or unmix. VASP then calculated the cells in r²SCAN+rVV10 at one k-point, without spin. A cell counts as relaxed if no force is over 0.15 eV/Å. A learned potential proposes how the ions follow a strain or a field, and directions in which it slides are pinned. That can leave one cell's modulus a fifth too high. The moduli are Voigt's averages, an upper bound. Neighbours are counted within 0.4 Å of the sum of their covalent radii but not across four-membered rings, and their means are over the atoms. The mean bond length averages each kind of bond's median. The formation energy is from the elements' crystals and molecules, whose runs had their own cutoff and k-meshes, with no correction. The electrons' responses are plain r²SCAN's. The spectrum is of independent electrons on a finer mesh, with the empty bands raised by HSE06's shift. Tauc's line is fitted where α is 100,000 to 400,000 per cm. The index is at 1550 nm, from that spectrum alone. The index leaves out the defects' absorption, below the Tauc gap or under 0.25 eV in r²SCAN. A nearly gapless cell's index can be a fifth from the others'.", "check_against_measurements": {"summary": "Against measurements on chalcogenide films and glasses, this method's mean error, and its root-mean-square error in a change, were: density 3% low and 4% (32 cases, and 1 with no value); Young's modulus 14% low and 20% (32 cases); index 7% high and 11% (18 cases); dielectric constant κ 4% high and 24% (8 cases, and 2 with no value); Tauc gap 22% low and 29% (27 cases). Over amorphous materials of all sorts, they were 1% high and 2% for 50 bond lengths, and 1% high and 13% for 53 coordination numbers. Between like materials the Tauc gap did no better than predicting no change. There were too few cases to judge dielectric constant κ. No formation energy or thermal conductivity was compared.", "properties": {"density": {"bar": "met", "least_change_taken_as_resolved": "10%"}, "Young's modulus": {"bar": "missed, with an error in a change of 20%, against a bar of 13% and 44% for predicting no change", "least_change_taken_as_resolved": "22%"}, "refractive index": {"bar": "missed, with an error in a change of 11%, against a bar of 3.5% and 22% for predicting no change", "least_change_taken_as_resolved": "13%"}, "mean bond length": {"bar": "missed, with an error in a change of 2.7% among films, against a bar of 2% and 22% for predicting no change", "least_change_taken_as_resolved": "4%"}, "mean coordination number": {"bar": "missed, with an error in a change of 13% (15% among films), against a bar of 10% and 69% for predicting no change", "least_change_taken_as_resolved": "17%"}}, "failed": {"Tauc gap, between like materials": "an error in a change of 29%, against a bar of 9% and 24% for predicting no change"}}, "atoms_in_the_cell": {"Sb": 56, "Se": 15, "Te": 28}, "density_g_per_cm3": 5.844, "youngs_modulus_gpa": 25.576, "mean_coordination": 2.667, "mean_bond_length_angstrom": 2.834, "formation_energy_ev_per_atom": -0.003, "bulk_modulus_gpa": 21.154, "shear_modulus_gpa": 9.849, "failures": [], "structure_from_the_learned_potential": {"cubic_cell_side_angstrom": 14.668, "positions_angstrom": {"Sb": [[4.84, 0.553, 13.038], [14.232, 8.542, 14.605], [7.685, 6.519, 14.038], [14.528, 1.16, 6.653], [8.209, 13.358, 13.497], [12.863, 7.14, 9.893], [10.775, 0.42, 2.26], [8.776, 4.674, 9.913], [11.792, 8.754, 13.103], [4.116, 4.219, 4.077], [5.734, 0.47, 2.863], [1.242, 9.367, 7.737], [8.694, 8.02, 3.726], [5.099, 7.174, 2.707], [3.307, 11.545, 10.617], [13.921, 6.646, 2.733], [10.487, 1.189, 8.243], [7.934, 9.326, 0.002], [1.256, 0.805, 11.318], [5.171, 5.575, 11.332], [14.285, 10.938, 1.68], [2.448, 7.859, 1.775], [7.842, 0.535, 11.232], [14.136, 9.735, 10.095], [10.305, 4.198, 2.584], [14.392, 12.316, 13.332], [12.236, 14.245, 5.673], [12.791, 12.307, 7.709], [1.86, 6.815, 12.642], [1.907, 8.669, 4.491], [1.931, 2.401, 4.228], [10.413, 3.206, 13.319], [3.514, 5.572, 6.571], [3.323, 14.558, 4.456], [4.902, 0.862, 6.645], [11.839, 9.77, 6.851], [4.574, 2.532, 9.263], [11.148, 11.356, 1.703], [7.692, 7.118, 6.354], [13.866, 9.534, 4.12], [13.754, 4.546, 0.573], [7.716, 9.639, 7.904], [6.587, 9.647, 2.531], [2.321, 12.066, 2.024], [8.936, 13.319, 4.911], [10.503, 8.603, 1.084], [1.188, 9.611, 12.468], [11.973, 4.063, 6.277], [14.047, 0.197, 0.162], [2.022, 1.994, 1.384], [11.612, 11.593, 13.385], [0.413, 11.703, 6.093], [0.94, 4.329, 9.606], [10.831, 12.289, 10.593], [6.079, 13.008, 7.447], [6.397, 8.232, 10.174]], "Se": [[2.452, 3.037, 7.79], [10.732, 5.429, 14.607], [1.505, 13.944, 7.348], [8.253, 2.457, 8.466], [8.495, 7.531, 11.549], [5.751, 13.08, 14.266], [3.003, 11.149, 4.312], [2.472, 14.249, 13.424], [6.522, 12.32, 4.93], [1.169, 5.749, 4.242], [11.482, 14.619, 14.478], [5.054, 6.582, 13.769], [1.74, 4.434, 0.661], [14.133, 1.927, 12.882], [11.104, 4.235, 10.902]], "Te": [[8.079, 11.836, 11.094], [7.733, 5.505, 2.637], [3.534, 10.103, 0.416], [3.407, 3.334, 11.865], [9.002, 13.353, 7.907], [5.884, 4.844, 7.988], [9.957, 2.526, 5.012], [4.832, 2.377, 0.95], [13.103, 2.549, 2.479], [8.661, 12.772, 1.953], [7.635, 3.2, 12.505], [6.396, 2.499, 4.817], [11.724, 6.304, 4.509], [13.664, 2.077, 9.222], [10.177, 10.716, 4.728], [14.023, 5.671, 12.034], [3.859, 10.558, 8.031], [4.563, 14.1, 10.169], [10.223, 9.402, 9.197], [8.739, 2.091, 1.295], [5.34, 10.123, 11.986], [10.302, 5.946, 7.669], [2.95, 6.848, 10.019], [4.949, 7.968, 5.471], [10.739, 0.539, 11.079], [14.114, 13.733, 3.641], [14.497, 13.131, 10.645], [14.393, 6.099, 7.704]]}}, "structure_relaxed_by_dft": {"cubic_cell_side_angstrom": 14.872, "positions_angstrom": {"Sb": [[4.889, 0.527, 13.237], [14.633, 8.658, 0.005], [7.858, 6.601, 14.189], [0.077, 1.316, 6.93], [8.382, 13.715, 13.611], [12.844, 7.292, 10.523], [10.864, 0.387, 2.408], [8.991, 4.75, 10.055], [12.118, 8.802, 13.444], [4.185, 4.425, 4.045], [5.913, 0.782, 3.116], [1.099, 8.802, 8.194], [8.875, 8.204, 3.776], [5.265, 7.382, 2.907], [3.54, 11.696, 10.822], [13.772, 6.58, 2.485], [10.579, 1.079, 8.34], [8.041, 9.423, 14.841], [1.249, 0.778, 11.625], [5.38, 5.497, 11.368], [14.502, 11.042, 1.69], [2.693, 7.907, 1.622], [8.007, 0.732, 11.38], [14.264, 9.795, 10.326], [10.364, 4.196, 2.517], [14.526, 12.472, 13.563], [12.661, 14.565, 5.951], [13.2, 12.515, 7.851], [2.141, 7.067, 12.595], [1.83, 8.422, 4.369], [1.979, 2.554, 4.166], [10.652, 3.21, 13.477], [3.628, 5.891, 6.532], [3.308, 0.025, 4.129], [3.99, 0.286, 6.901], [12.052, 10.088, 6.912], [4.555, 2.623, 9.031], [11.295, 11.526, 1.681], [7.789, 7.356, 6.416], [14.118, 9.633, 4.175], [13.869, 4.341, 0.546], [7.838, 9.816, 8.031], [6.775, 9.833, 2.539], [2.329, 12.167, 1.994], [8.812, 13.537, 5.166], [10.604, 8.752, 1.111], [1.22, 9.793, 12.614], [11.925, 4.154, 6.204], [14.231, 0.098, 0.294], [2.118, 2.159, 1.319], [11.776, 11.661, 13.55], [0.565, 11.708, 5.851], [1.041, 4.591, 9.637], [10.983, 12.359, 10.699], [5.718, 12.881, 7.606], [6.544, 8.263, 10.258]], "Se": [[2.498, 3.404, 7.597], [10.983, 5.41, 14.78], [1.686, 14.298, 7.844], [8.484, 2.533, 8.609], [8.647, 7.552, 11.664], [5.952, 13.377, 14.481], [2.962, 11.147, 4.251], [2.546, 14.36, 13.609], [6.43, 12.484, 5.059], [0.734, 5.919, 4.161], [11.684, 14.718, 14.854], [5.243, 6.421, 13.844], [1.69, 4.576, 0.599], [14.374, 1.869, 13.256], [11.304, 4.215, 11.068]], "Te": [[8.306, 11.86, 11.425], [7.908, 5.74, 2.542], [3.663, 10.262, 0.399], [3.365, 3.413, 11.645], [8.858, 13.702, 8.079], [5.942, 5.001, 8.017], [9.866, 2.655, 5.051], [4.95, 2.413, 0.961], [13.297, 2.444, 2.629], [8.801, 12.863, 2.032], [7.851, 3.341, 12.713], [6.26, 2.825, 5.058], [11.674, 6.372, 4.439], [13.971, 2.344, 9.395], [10.245, 11.001, 4.945], [14.526, 5.717, 12.227], [3.919, 10.65, 8.177], [4.949, 14.154, 10.451], [10.391, 9.553, 9.232], [8.893, 2.018, 1.214], [5.419, 10.034, 12.157], [10.458, 6.063, 7.782], [3.144, 7.097, 9.948], [5.102, 8.357, 5.614], [10.88, 0.443, 11.245], [14.599, 13.817, 4.007], [14.555, 13.418, 10.902], [14.228, 6.446, 8.001]]}}, "run_times": ["melt and quench on a learned NEP in LAMMPS, and an anneal on PET-MAD-S 1.6, 6 runs (99 to 101 atoms): 1,009 to 1,516 s each on 4 vCPUs (AMD EPYC).", "r²SCAN+rVV10 relaxation in VASP, 6 runs (99 to 101 atoms): 1,017 to 1,997 s each on 16 vCPUs (AMD EPYC).", "a step, with no result, 4 runs: 132 to 14,068 s each on 16 vCPUs (AMD EPYC).", "r²SCAN+rVV10 elastic constants in VASP, 6 runs (99 to 101 atoms): 774 to 1,726 s each on 16 vCPUs (AMD EPYC, Intel Xeon).", "HSE06 levels in VASP, 4 runs (99 to 101 atoms): 147 to 375 s each on 16 vCPUs (AMD EPYC, Intel Xeon).", "r²SCAN optical spectrum in VASP, 4 runs (99 to 101 atoms): 408 to 1,014 s each on 16 vCPUs (AMD EPYC, Intel Xeon)."]}